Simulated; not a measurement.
{"formula": "MgSO4", "space_group": "Cmcm", "property": "lattice thermal conductivity", "of": {"temperature_K": 600}, "method": {"name": "the phonons' Boltzmann equation with three-phonon, four-phonon and isotope scattering, and wave-like tunnelling between branches, on forces from r²SCAN", "program": "The DFT code, phono3py 4.13 and FourPhonon 1.3, with our own scripts for the force constants", "known_error": "In our test of r²SCAN near 300 K on 44 crystals that are bonded in three dimensions, it lay typically 13% above single crystals' measured values and 50% above polycrystals', and one in ten was off by a factor of 2."}, "notes": ["The conductivity is a mean over directions, for the perfect lattice as it is at 0 K, whether or not that survives to this temperature.", "The force constants were fitted to the forces in 118 randomly displaced supercells, with Born charges found by perturbation theory with r²SCAN.", "The strongest bonds set the cubic forces' share, which says little of a loosely held atom.", "The carriers' medians are weighted by the heat that each mode carries, and that of the free path needn't be the product of the other two. These medians follow whichever modes still carry the heat, so more scattering can raise them.", "Branches are counted from the lowest at each wavevector.", "The phonons' mesh has 630 wavevectors, and a listed mode's share of the heat is that of all its equivalent wavevectors together. The modes nearest Γ also stand for the longer waves that the mesh misses, so their shares, and those of the lowest frequencies, depend on the mesh. The four-phonon rates are sampled at random, so the lifetime and share of a mode that is scattered mostly that way can be far off.", "Tunnelling between branches is in the conductivity, and is left out of the shares of the heat and of the medians.", "The grains' walls are taken to scatter every phonon. The values by axis within one grain have the bulk crystal's tunnelling.", "An element's sites are numbered in the order in which the structure lists them.", "Wavevectors q are in the reciprocal axes of the conventional cell. After ≡ comes the shortest equivalent one.", "The remaining notes are on the crystal's structure and ground state.", "The gap in r²SCAN is typically 20 to 30% too narrow, by our tests."], "structure": {"cell": {"a": 5.184, "b": 7.899, "c": 6.464}, "sites": [["Mg", "4a", 0, 0, 0], ["S", "4c", 0, 0.351, 0.25], ["O", "8f", 0, 0.2493, 0.0621], ["O", "8g", 0.2346, 0.4622, 0.25]], "relaxed_in": "r²SCAN", "starting_structure": "a measured one from the Crystallography Open Database"}, "values": {"conductivity_W_per_m_K": 4.5, "conductivity_by_axis_W_per_m_K": {"a": 6.0, "b": 3.9, "c": 3.5}, "isotopically_pure_conductivity_W_per_m_K": 4.5, "conductivity_in_100_nm_grains_W_per_m_K": 3.9, "conductivity_by_axis_within_one_100_nm_grain_W_per_m_K": {"a": 5.3, "b": 3.2, "c": 3.2}, "frequency_below_which_heat_is_carried_in_100_nm_grains_cm-1": {"50%": 128, "90%": 321}, "percent_of_heat_by_the_lowest_three_branches_in_100_nm_grains": 59, "lattice_thermal_diffusivity_mm2_per_s": 1.4, "isochoric_heat_capacity_MJ_per_m3_K": 3.19, "heat_carriers": {"median_free_path_nm": 7.2, "median_speed_km_per_s": 3.6, "median_lifetime_ps": 2.0, "percent_of_heat_capacity_that_carries_half_the_heat": 2.4}, "frequency_below_which_heat_is_carried_cm-1": {"50%": 120, "90%": 277}, "percent_of_heat_by_frequency_cm-1": {"0 to 200": 80, "200 to 400": 13, "400 to 600": 1, "600 to 800": 1, "800 to 1000": 0, "1000 to 1200": 4, "over 1200": 1}, "percent_of_heat_by_branch": {"1": 22, "2": 19, "3": 22, "4": 6, "5": 6, "6": 4, "7 to 36": 21}, "modes_that_carry_the_most_heat": [{"branch": 3, "at": "q = (0, 1/5, 0)", "equivalent_wavevectors": 2, "frequency_cm-1": 58, "speed_km_per_s": 6.7, "lifetime_ps": 15, "percent_of_heat": 3.5}, {"branch": 2, "at": "q = (1/9, 1/5, 0)", "equivalent_wavevectors": 4, "frequency_cm-1": 49, "speed_km_per_s": 4.4, "lifetime_ps": 14, "percent_of_heat": 2.1}, {"branch": 3, "at": "q = (1/9, 0, 0)", "equivalent_wavevectors": 2, "frequency_cm-1": 62, "speed_km_per_s": 8.4, "lifetime_ps": 6.7, "percent_of_heat": 1.9}, {"branch": 1, "at": "q = (1/9, 0, 1/7)", "equivalent_wavevectors": 4, "frequency_cm-1": 42, "speed_km_per_s": 3.9, "lifetime_ps": 17, "percent_of_heat": 1.9}, {"branch": 3, "at": "q = (1/9, 1/5, 0)", "equivalent_wavevectors": 4, "frequency_cm-1": 81, "speed_km_per_s": 7.4, "lifetime_ps": 3.7, "percent_of_heat": 1.6}, {"branch": 3, "at": "q = (0, 0, 1/7)", "equivalent_wavevectors": 2, "frequency_cm-1": 44, "speed_km_per_s": 5.7, "lifetime_ps": 11, "percent_of_heat": 1.6}, {"branch": 1, "at": "q = (0, 1/5, 1/7)", "equivalent_wavevectors": 4, "frequency_cm-1": 43, "speed_km_per_s": 3.9, "lifetime_ps": 13, "percent_of_heat": 1.5}, {"branch": 2, "at": "q = (1/9, 1/5, 1/7)", "equivalent_wavevectors": 8, "frequency_cm-1": 59, "speed_km_per_s": 4.2, "lifetime_ps": 5.5, "percent_of_heat": 1.4}], "heat_capacity_weighted_anharmonic_linewidth_percent_of_frequency": 3.3, "cubic_forces_at_classical_thermal_displacements_percent_of_harmonic": 16, "four_phonon_percent_of_heat_carrying_phonons_scattering": 19, "tunnelling_percent_of_conductivity": 11}, "ground_state": {"method": "r²SCAN", "program": "dft", "energy_above_hull_meV_per_atom": 0, "magnetic_order": "none"}, "notes_on_the_results": {"notes": ["The conductivity would be 28% higher without four-phonon scattering, and 1% higher in the relaxation-time approximation.", "Our own correction for the longest sound waves, which phono3py's mesh samples poorly, gives 9% of the conductivity.", "Tunnelling isn't calculated again for the mean values without four-phonon scattering, with one isotope of each element and in grains, but is held at 0.47 W/(m K).", "By the fitted force constants, the lowest optical mode at Γ is 155 cm⁻¹, moving the atoms mostly along c, with 72% of its kinetic energy on O (68% on O1) and 28% on S; and the lowest mode of the waves that double the cell, at the zone-boundary point q = (1, 0, 0) ≡ (0, 1, 0), is 106 cm⁻¹, moving the atoms mostly along a, with 48% of its kinetic energy on O (48% on O2), 35% on Mg and 16% on S.", "A separate calculation of its harmonic spectrum, by frozen waves, found no imaginary mode at its own wavevectors."]}, "run_times": {"this_property": ["Drawing of randomly displaced supercells: 2 s on 4 vCPUs (AMD EPYC).", "r²SCAN single point, 102 runs: from 8 s (36 atoms, 6 k-points) to 20 s (60 atoms, 6 k-points) on 4 vCPUs (AMD EPYC), summing to 24 min.", "r²SCAN single point, 20 runs: from 7 s (60 atoms, 12 k-points) to 13 s (48 atoms, 12 k-points) on 16 vCPUs (AMD EPYC), summing to 3.2 min.", "r²SCAN DFPT permittivity and Born charges with their ground state (12 atoms, 72 k-points, further k-points of its own for the field's response): 6 s on 16 vCPUs (AMD EPYC).", "phono3py and FourPhonon, phonon Boltzmann transport with three-phonon scattering and randomly sampled four-phonon processes, after a fit of force constants to given forces (12 atoms, 630 three-phonon q-points): 4.1 min on 16 vCPUs (AMD EPYC).", "Together these used 3.6 vCPU-hours."]}}